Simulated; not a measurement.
{"formula": "LaTaO4", "space_group": "Cmc2_1", "property": "vacancy", "of": {"defect": "O vacancy", "site": ["O", "4a", 0, 0.0865, 0.5798], "charge": 0}, "method": {"name": "r²SCAN supercell, relaxed in a fixed cell", "program": "dft", "known_error": "In 25 pure metals the vacancy's energy was 0.3 eV from the measured one on average and up to 1.1 eV off, and O's in twelve oxides 0.8 eV and up to 1.9; no alloy or metallic compound was checked, and of magnetic compounds only two oxides, whose O vacancies were 0.3 and 0.9 eV too high."}, "notes": ["It is in a supercell of 72 atoms that repeats every 11.0 Å.", "In the compound the chemical potential of O is at most its element's, and wherever it is lower, the vacancy costs less by as much.", "Only the neutral defect was calculated, though in a crystal with a gap a charged one may cost less.", "An element's sites are numbered in the order in which the structure lists them.", "The values leave out spin–orbit coupling.", "The remaining notes are on the crystal's structure and ground state.", "In a wide-gap oxide of Ti, V, Nb, Ta, Mo or W, the gap in r²SCAN is typically 0 to 15% below the measured edge of absorption, by our tests."], "structure": {"cell": {"a": 3.952, "b": 14.714, "c": 5.648}, "sites": [["La", "4a", 0, 0.1712, 0], ["Ta", "4a", 0, 0.4149, 0.047], ["O", "4a", 0, 0.0865, 0.5798], ["O", "4a", 0, 0.301, 0.2534], ["O", "4a", 0, 0.3368, 0.78], ["O", "4a", 0, 0.4693, 0.3898]], "relaxed_in": "r²SCAN", "starting_structure": "a measured one from the Crystallography Open Database"}, "values": {"formation_energy_with_its_atom_put_in_its_element_eV": 6.47, "the_same_with_no_atom_moved_eV": 6.67, "element_as": "O₂ molecules", "change_of_net_moment_muB": 0.0}, "ground_state": {"method": "r²SCAN", "program": "dft", "energy_above_hull_meV_per_atom": 0, "magnetic_order": "none"}, "notes_on_the_results": {"notes": ["Of the sites that DFT relaxed, the cheapest is O1.", "Relaxing moves the nearest atoms: 2 Ta by 0.02 Å inwards on average. The only distance that shortens by 0.4 Å or more, to under 3.6 Å, is O–O, from 3.95 to 3.50 Å.", "The crystal's gap in r²SCAN is 3.88 eV, and the vacancy leaves 2.0 electrons in it, about 2.9 eV above the valence band.", "A learned potential (PET-OMat) gave DFT its first guesses, and found no other low minimum by pushing the atoms around this vacancy. Also relaxed: O2, 0.16 eV higher (its largest move is O's 0.12 Å and its highest filled level lies about 3.5 eV above the valence band); O4 from the undistorted crystal, 0.25 eV higher (its largest move is O's 0.13 Å and its highest filled level lies about 3.0 eV above the valence band); O3, 0.26 eV higher (its largest move is O's 0.12 Å and its highest filled level lies about 3.2 eV above the valence band); O4 from its first guess, 0.68 eV higher."]}, "run_times": {"this_property": ["The learned potential PET-OMat, relaxations of a supercell with a vacancy (71 atoms, 4 defect positions): 66 s on 16 vCPUs (Intel Xeon).", "r²SCAN relaxation in a fixed cell, 6 runs (8 k-points): from 74 s (72 atoms, 5 steps) to 4.2 min (71 atoms, 10 steps) on 16 vCPUs, summing to 19 min.", "r²SCAN single point, 15 runs (71 atoms): from 17 s (8 k-points) to 2.7 min (8 k-points, spin-polarised) on 16 vCPUs, summing to 18 min.", "r²SCAN single point, 2 runs (12 atoms): 6 s (48 k-points) and 14 s (96 k-points) on 4 vCPUs (AMD EPYC).", "Together these used 10 vCPU-hours.", "Its runs, timed or not, include those on the perfect crystal, but not any shared ones behind its element's energy."]}}